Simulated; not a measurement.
{"formula": "SiB3", "space_group": "Imma", "property": "electric field gradients and quadrupole couplings", "method": {"name": "r²SCAN", "program": "dft", "known_error": "In our tests on 74 crystals, 83 quadrupole couplings of various elements lay typically 10% from the measured ones, and within 25% four times in five, though small ones can be far off."}, "notes": ["The gradients are for atoms at rest. Vzz is the tensor's principal value of largest size. A coupling is the size of eQVzz/h, for the isotope's tabulated quadrupole moment Q (Stone, IAEA, INDC(NDS)-0833, 2021). A site's number counts its element's sites in the structure's order.", "The remaining notes are on the crystal's structure and ground state.", "The gap in r²SCAN is typically 20 to 30% too narrow, by our tests."], "caution": "Some of these results are doubtful; see the notes after them.", "structure": {"cell": {"a": 8.364, "b": 12.555, "c": 6.205}, "sites": [["Si", "8h", 0, 0.1546, 0.0025], ["Si", "8i", 0.2315, 0.25, 0.5637], ["B", "8h", 0, 0.0691, 0.7287], ["B", "8h", 0, 0.0744, 0.2764], ["B", "16j", 0.1107, 0.1126, 0.5027], ["B", "16j", 0.1749, 0.0016, 0.3447]], "relaxed_in": "r²SCAN", "starting_structure": "a calculated one from the Materials Project"}, "values": {"sites": {"Si1": {"Vzz_1e21_V_per_m2": -10.2, "asymmetry": 0.81}, "Si2": {"Vzz_1e21_V_per_m2": 7.3, "asymmetry": 0.4}, "B1": {"Vzz_1e21_V_per_m2": 0.36, "asymmetry": 0.88, "Vzz_axis": "at 51° to its shortest bond (to B)", "isotope": "11B", "quadrupole_coupling_size_MHz": 0.352, "highest_NQR_line_MHz": 0.198}, "B2": {"Vzz_1e21_V_per_m2": -0.49, "asymmetry": 0.54, "Vzz_axis": "at 51° to its shortest bond (to B)", "isotope": "11B", "quadrupole_coupling_size_MHz": 0.479, "highest_NQR_line_MHz": 0.251}, "B3": {"Vzz_1e21_V_per_m2": 0.38, "asymmetry": 0.78, "Vzz_axis": "at 66° to its shortest bond (to B)", "isotope": "11B", "quadrupole_coupling_size_MHz": 0.371, "highest_NQR_line_MHz": 0.204}, "B4": {"Vzz_1e21_V_per_m2": -1.48, "asymmetry": 0.19, "Vzz_axis": "towards a neighbouring B", "isotope": "11B", "quadrupole_coupling_size_MHz": 1.45, "highest_NQR_line_MHz": 0.731}}}, "ground_state": {"method": "r²SCAN", "program": "dft", "energy_above_hull_meV_per_atom": 0, "magnetic_order": "none"}, "notes_on_the_results": {"notes": ["By Löwdin's projections, B2's p orbital along the axis of Vzz holds 0.94 electrons, and the two across it 0.78 each on average; B3's p orbital along the axis of Vzz holds 0.77 electrons, and the two across it 0.84 each on average; B4's p orbital along the axis of Vzz holds 0.93 electrons, and the two across it 0.71 each on average. These counts move charge from anions to cations, so they compare only between sites with like neighbours, and to about 0.03 electron. They can explain a change of tens of percent in a gradient, but no smaller one.", "Where the asymmetry is near 1, Vzz's sign and axis say little."]}, "run_times": {"this_property": ["r²SCAN single point with electric field gradients (32 atoms, 135 k-points): 3 s on 16 vCPUs (AMD EPYC).", "r²SCAN single point (32 atoms, 135 k-points): 5 s on 16 vCPUs (AMD EPYC).", "Together these used 2.1 vCPU-minutes."]}}